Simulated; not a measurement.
{"material": "amorphous SiO₂/largely crystalline HfO₂ with an oxide layer of 50% Li and 50% Lu", "family": "dipole layers between amorphous silica and largely crystalline hafnia", "design": {"dopant": "Li", "codopant": "Lu", "share": 50}, "added_cations_1e14_per_cm2": {"Li": 3.63, "Lu": 3.63}, "method": "Learned potentials made this structure. NEP89 quenched the two films, and PET-MAD relaxed them, and then, with every mass set to 25 u, melted the middle of the stack at 5000 K, held it at 3200 K for 4.5 ps, cooled it to 1400 K in 9 ps and then to 100 K, and relaxed it. r²SCAN at 500 eV (PAW, Γ point, dipole correction) then relaxed it for up to 12 steps, towards 0.12 eV/Å. Atoms tagged 0 stayed where the potentials put them, and those tagged 2 moved as one body. The undoped stacks' and crystalline oxides' values were calculated beforehand in the DFT code, with the same PAW files. A threshold shift is the vacuum step of a blank, which is the same stack with a layer of HfO₂, less this stack's.", "check_against_measurements": "This method missed its check: for six elements, differences between mean shifts were 0.32 V off, where 0.25 was allowed and predicting no change gives 0.44. That supports a large change's direction, and not its size. The other quantities are unchecked. No measured shift was compared for Li. No measured shift was compared for Lu.", "limits": "There is no silicon channel, gate metal or fixed charge, and the layer was put at the interface by hand. The potentials have no explicit long-range electrostatics. PET-MAD's energies favour large dipoles more than r²SCAN's do, so it probably exaggerates differences between layers. The slab's free faces can set its gap. The melt's height is fixed by an assumed volume for each oxide, which the added thickness mostly repeats.", "note": "This is one small glass. Its step scatters from glass to glass by 0.6 to 1.2 V, depending on the layer, so only the mean of many is a prediction. A state's shares are as the DFT code divides it among the atoms, and another division would give other shares.", "zero_of_the_shifts": "The blank only adds HfO₂ to HfO₂, which should shift nothing, yet its vacuum step lies 0.26 ± 0.05 V from that of the stack with no layer, for an unknown cause. So the zero of these shifts is unsure by about that much, and those from the blank were mostly more negative than the measured ones.", "threshold_shift_of_all_cells_V": {"mean": -0.632, "standard_error": 0.084, "cells": 128, "mean_from_the_stack_with_no_layer": -0.367}, "r2SCAN": {"vacuum_step_hafnia_less_silica_eV": -1.373, "slab_gap_eV": 4.108, "highest_filled_state_shares": {"O": 0.9, "Si": 0.01, "Hf": 0.03, "Lu": 0.04, "Li": 0.02}, "lowest_empty_state_shares": {"O": 0.4, "Si": 0.0, "Hf": 0.6, "Lu": 0.0, "Li": 0.0}, "threshold_shift_V": -0.05, "largest_force_left_eV_per_angstrom": 0.058, "dopants": {"Li": {"effective_coordination_number": 3.03, "oxygen_bond_angstrom": 1.953, "share_of_its_oxygens_on_Si": 0.36, "share_of_its_oxygens_on_Hf": 0.64}, "Lu": {"effective_coordination_number": 5.3, "oxygen_bond_angstrom": 2.224, "share_of_its_oxygens_on_Si": 0.5, "share_of_its_oxygens_on_Hf": 0.55}}, "Si_O_Si_bridges": 42, "oxygens_on_one_Si": 12, "O_O_bonds": 0}, "structure_from_the_learned_potentials": {"cell_angstrom": [10.5, 10.5, 28.0], "elements": "O O Si O O O O O O Si Si O Si Si Si O O O Si O O O Si O O O Si Si O O Si O O O Si O Si O O Si O O O O O Si O Si O Si Si O O Si Si Si O O O O O Si O O O O Si Si O O O O Hf Hf O Hf O O Hf O Hf O O Hf Hf O Hf O Hf O O O O O O Hf O O O O O Hf O Hf O O Hf Hf O O Hf O O O O O O O O O Hf O O O O Hf O O Hf Hf Hf O O Hf O Hf Hf O O O O O Hf O Lu O Li O O Li Li Lu Li Lu O Lu O O O O", "tags": "1000010001111101010001000001111010010001110111011001110010010001001010101112121211112221212222111111221111212121222121221211221211112222222211221111111111111111", "positions_angstrom": [[5.292, 4.16, 10.025], [2.27, 1.735, 8.233], [4.449, 5.534, 6.035], [8.019, 7.15, 5.043], [8.524, 3.012, 6.267], [8.436, 4.299, 10.847], [5.318, 6.712, 5.294], [0.569, 9.319, 8.483], [6.514, 10.289, 7.533], [2.875, 0.753, 9.389], [2.387, 7.635, 11.822], [5.876, 8.569, 9.646], [0.477, 3.268, 14.698], [1.732, 0.138, 12.062], [6.81, 8.898, 8.35], [0.021, 3.332, 13.099], [5.598, 1.404, 5.67], [8.331, 9.052, 8.973], [6.651, 0.181, 5.935], [6.735, 7.722, 7.24], [9.37, 0.597, 7.686], [8.336, 1.832, 12.549], [8.494, 4.187, 7.38], [1.124, 5.967, 8.158], [9.398, 8.479, 6.734], [2.342, 7.92, 7.012], [1.857, 1.486, 6.645], [9.723, 3.788, 10.025], [4.264, 1.042, 10.191], [2.024, 6.521, 12.9], [9.905, 2.043, 12.255], [7.057, 4.287, 8.08], [4.668, 4.685, 12.35], [2.818, 5.676, 5.941], [5.484, 4.293, 8.425], [0.386, 4.766, 15.229], [4.62, 2.615, 6.168], [8.17, 0.663, 5.498], [8.886, 5.684, 6.964], [5.495, 8.413, 11.24], [1.538, 7.338, 10.44], [6.49, 6.719, 15.426], [1.88, 10.378, 6.413], [3.972, 7.864, 11.43], [0.398, 0.792, 12.693], [1.521, 5.885, 9.727], [4.791, 5.529, 7.63], [8.747, 2.17, 16.486], [5.399, 1.991, 12.49], [1.972, 9.331, 7.646], [1.638, 6.504, 6.692], [10.18, 2.377, 10.683], [3.199, 0.717, 12.683], [3.892, 4.363, 10.948], [9.27, 1.555, 6.363], [6.573, 7.714, 5.621], [3.032, 5.356, 9.989], [0.367, 1.914, 6.086], [4.869, 4.063, 5.435], [0.606, 9.055, 15.133], [4.868, 2.918, 7.769], [9.285, 6.987, 6.081], [3.149, 9.836, 8.638], [8.598, 0.567, 16.859], [9.59, 3.572, 8.408], [6.321, 9.27, 5.148], [4.627, 0.791, 11.755], [9.541, 9.507, 7.99], [1.744, 0.479, 10.504], [3.066, 2.214, 5.848], [0.377, 4.925, 10.38], [0.346, 6.641, 5.69], [5.043, 4.354, 18.915], [8.232, 4.367, 18.849], [10.205, 9.087, 18.027], [3.101, 0.76, 21.42], [9.468, 6.586, 13.382], [8.35, 9.852, 20.941], [3.325, 6.988, 17.398], [6.599, 7.447, 22.955], [8.434, 10.18, 18.746], [6.53, 0.304, 19.149], [3.106, 0.514, 19.344], [9.308, 9.071, 15.944], [10.1, 6.008, 21.431], [3.096, 4.634, 22.905], [8.354, 3.343, 22.528], [6.663, 3.274, 19.142], [4.852, 8.595, 22.526], [9.213, 3.01, 17.796], [1.352, 7.124, 21.139], [4.849, 1.879, 21.135], [4.851, 7.126, 21.137], [3.098, 9.884, 22.888], [6.573, 7.566, 12.09], [6.65, 7.002, 17.423], [3.194, 5.64, 19.251], [1.629, 0.718, 16.965], [7.385, 2.798, 15.864], [2.992, 7.534, 15.56], [10.099, 7.446, 22.954], [3.101, 6.007, 21.432], [1.441, 6.288, 17.436], [3.075, 2.27, 16.685], [5.033, 8.158, 18.004], [9.467, 7.14, 16.083], [6.6, 6.01, 21.428], [6.271, 4.444, 15.575], [10.104, 2.194, 22.948], [4.958, 5.531, 17.184], [8.351, 8.598, 22.526], [5.521, 9.944, 11.899], [8.356, 4.602, 20.949], [1.355, 1.878, 21.129], [1.346, 9.85, 20.941], [7.745, 8.642, 17.616], [6.603, 9.89, 22.898], [4.176, 2.815, 18.193], [4.856, 9.851, 20.942], [10.105, 4.636, 22.906], [1.257, 10.284, 18.678], [3.1, 2.19, 22.955], [6.67, 5.947, 19.273], [2.0, 2.654, 14.798], [4.846, 4.6, 20.949], [4.85, 3.343, 22.53], [10.0, 5.587, 19.224], [6.601, 4.637, 22.9], [1.349, 4.825, 18.76], [4.704, 10.136, 18.503], [7.635, 7.106, 13.74], [1.665, 3.357, 17.599], [8.349, 7.127, 21.137], [10.102, 0.759, 21.422], [6.6, 2.196, 22.951], [1.351, 8.594, 22.526], [6.6, 0.761, 21.423], [3.103, 7.444, 22.957], [10.1, 9.888, 22.897], [8.352, 1.878, 21.135], [4.545, 3.362, 15.358], [2.596, 8.866, 17.887], [1.353, 3.342, 22.527], [1.351, 4.598, 20.946], [2.536, 9.6, 15.802], [10.073, 0.744, 19.36], [10.063, 5.238, 12.253], [4.213, 0.388, 16.691], [7.68, 5.175, 17.057], [9.288, 5.32, 16.012], [10.299, 7.168, 17.883], [6.863, 3.623, 12.077], [7.607, 0.137, 13.226], [0.812, 6.818, 14.658], [7.095, 4.831, 13.792], [3.616, 3.058, 13.378], [9.938, 2.231, 15.382], [2.94, 3.147, 11.351], [8.053, 9.018, 14.36], [1.816, 9.07, 12.399]]}, "structure_after_r2SCAN": {"cell_angstrom": [10.5, 10.5, 28.0], "elements": "O O Si O O O O O O Si Si O Si Si Si O O O Si O O O Si O O O Si Si O O Si O O O Si O Si O O Si O O O O O Si O Si O Si Si O O Si Si Si O O O O O Si O O O O Si Si O O O O Hf Hf O Hf O O Hf O Hf O O Hf Hf O Hf O Hf O O O O O O Hf O O O O O Hf O Hf O O Hf Hf O O Hf O O O O O O O O O Hf O O O O Hf O O Hf Hf Hf O O Hf O Hf Hf O O O O O Hf O Lu O Li O O Li Li Lu Li Lu O Lu O O O O", "tags": "1000010001111101010001000001111010010001110111011001110010010001001010101112121211112221212222111111221111212121222121221211221211112222222211221111111111111111", "positions_angstrom": [[5.289, 4.202, 10.024], [2.27, 1.735, 8.233], [4.449, 5.534, 6.035], [8.019, 7.15, 5.043], [8.524, 3.012, 6.267], [8.42, 4.398, 10.785], [5.318, 6.712, 5.294], [0.569, 9.319, 8.483], [6.514, 10.289, 7.533], [2.864, 0.757, 9.381], [2.326, 7.745, 11.797], [5.82, 8.644, 9.609], [0.34, 3.584, 14.571], [1.668, 0.238, 12.046], [6.81, 8.898, 8.35], [-0.056, 3.537, 12.968], [5.598, 1.404, 5.67], [8.328, 9.047, 8.97], [6.651, 0.181, 5.935], [6.735, 7.722, 7.24], [9.37, 0.597, 7.686], [8.288, 1.996, 12.514], [8.494, 4.187, 7.38], [1.124, 5.967, 8.158], [9.398, 8.479, 6.734], [2.342, 7.92, 7.012], [1.857, 1.486, 6.645], [9.721, 3.855, 10.009], [4.225, 1.106, 10.193], [1.972, 6.63, 12.873], [9.861, 2.181, 12.224], [7.057, 4.287, 8.08], [4.646, 4.804, 12.327], [2.818, 5.676, 5.941], [5.484, 4.293, 8.425], [0.2, 5.093, 15.043], [4.62, 2.615, 6.168], [8.17, 0.663, 5.498], [8.886, 5.684, 6.964], [5.429, 8.529, 11.197], [1.498, 7.417, 10.411], [6.305, 7.066, 15.209], [1.88, 10.378, 6.413], [3.897, 8.022, 11.399], [0.372, 0.951, 12.689], [1.518, 5.951, 9.725], [4.791, 5.529, 7.63], [8.549, 2.532, 16.299], [5.362, 2.092, 12.489], [1.972, 9.331, 7.646], [1.638, 6.504, 6.692], [10.149, 2.43, 10.647], [3.14, 0.805, 12.687], [3.888, 4.461, 10.921], [9.27, 1.555, 6.363], [6.573, 7.714, 5.621], [3.046, 5.467, 9.97], [0.367, 1.914, 6.086], [4.869, 4.063, 5.435], [0.431, 9.4, 15.038], [4.868, 2.918, 7.769], [9.285, 6.987, 6.081], [3.149, 9.836, 8.638], [8.387, 0.931, 16.658], [9.59, 3.572, 8.408], [6.321, 9.27, 5.148], [4.579, 0.895, 11.76], [9.541, 9.507, 7.99], [1.715, 0.512, 10.482], [3.066, 2.214, 5.848], [0.381, 4.982, 10.37], [0.346, 6.641, 5.69], [4.822, 4.823, 18.712], [8.017, 4.764, 18.646], [9.992, 9.446, 17.861], [2.879, 1.221, 21.198], [9.468, 6.936, 13.176], [8.129, 10.313, 20.72], [3.143, 7.431, 17.185], [6.377, 7.908, 22.733], [8.22, 10.566, 18.542], [6.319, 0.715, 18.945], [2.882, 0.947, 19.13], [9.103, 9.436, 15.761], [9.878, 6.469, 21.21], [2.874, 5.095, 22.683], [8.132, 3.804, 22.306], [6.42, 3.716, 18.92], [4.63, 9.056, 22.304], [8.98, 3.386, 17.612], [1.13, 7.585, 20.917], [4.627, 2.34, 20.913], [4.629, 7.587, 20.915], [2.876, 10.345, 22.666], [6.524, 7.677, 11.994], [6.453, 7.409, 17.185], [2.964, 6.135, 19.03], [1.42, 1.114, 16.79], [7.196, 3.156, 15.67], [2.86, 7.996, 15.35], [9.877, 7.907, 22.732], [2.879, 6.468, 21.21], [1.241, 6.699, 17.124], [2.873, 2.663, 16.605], [4.859, 8.582, 17.777], [9.194, 7.479, 15.833], [6.378, 6.471, 21.207], [6.108, 4.832, 15.395], [9.882, 2.655, 22.726], [4.745, 5.965, 16.969], [8.129, 9.059, 22.304], [5.482, 10.052, 11.882], [8.134, 5.063, 20.727], [1.133, 2.339, 20.908], [1.124, 10.311, 20.719], [7.558, 9.03, 17.396], [6.381, 10.351, 22.676], [3.861, 3.29, 18.15], [4.634, 10.312, 20.72], [9.883, 5.097, 22.684], [1.037, 10.666, 18.476], [2.879, 2.651, 22.733], [6.47, 6.389, 19.053], [1.86, 2.973, 14.694], [4.624, 5.061, 20.727], [4.628, 3.804, 22.308], [9.788, 6.022, 18.983], [6.379, 5.098, 22.678], [1.142, 5.279, 18.517], [4.489, 10.533, 18.33], [7.633, 7.377, 13.622], [1.395, 3.776, 17.403], [8.127, 7.588, 20.915], [9.88, 1.22, 21.2], [6.378, 2.658, 22.729], [1.129, 9.055, 22.304], [6.378, 1.222, 21.201], [2.881, 7.905, 22.736], [9.878, 10.349, 22.675], [8.13, 2.339, 20.913], [4.386, 3.71, 15.29], [2.414, 9.273, 17.712], [1.131, 3.804, 22.306], [1.129, 5.06, 20.724], [2.365, 10.042, 15.578], [9.852, 1.148, 19.138], [10.066, 5.482, 12.173], [4.02, 0.821, 16.541], [7.47, 5.548, 16.857], [9.102, 5.622, 15.831], [10.063, 7.544, 17.649], [6.867, 3.769, 12.057], [7.387, 0.363, 13.058], [0.704, 7.161, 14.564], [7.11, 5.13, 13.68], [3.56, 3.2, 13.347], [9.775, 2.567, 15.239], [2.928, 3.251, 11.309], [7.915, 9.349, 14.154], [1.721, 9.169, 12.397]]}, "run_times": ["melt and quench of 2 cells with the learned potential PET-MAD, 64 runs (160 atoms): 1,886 to 5,383 s each on 4 vCPUs (AMD EPYC, Intel Xeon).", "r²SCAN relaxation, 128 runs (160 atoms): 102 to 1,441 s each on 16 vCPUs (AMD EPYC, Intel Xeon).", "HSE06 single point, 4 runs (160 atoms): 375 to 519 s each on 16 vCPUs (AMD EPYC)."]}